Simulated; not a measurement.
{"formula": "RhIrSn4", "space_group": "P4/mmm", "property": "relaxed structure and formation energy", "method": {"name": "r²SCAN", "program": "our DFT code", "known_error": "On alloys and other crystals with few anions or none in our tests, it missed measured formation enthalpies by 0.05 eV per atom and volumes by 1.5% on average. Its competing phases and elements may have used any of our builds. Put on one zero, their energies agreed within 0.13 meV per atom in nine of ten, but about one magnetic run in fifty ended in another state."}, "notes": ["A learned potential took the relaxation's first steps, and DFT finished it. No distortion of lower symmetry was looked for, except any that an order of spins or orbitals brings, so the crystal may be unstable against one.", "The values with spin–orbit coupling rest on a further run, with no atom moved. All the others leave it out. In our tests on six compounds, our DFT code and VASP differed by 0.01 eV per atom on average in the coupling's effect on the formation energy.", "The hull is built from a list of measured and predicted phases of these elements, in the same method. Most of those were relaxed by a learned potential and then loosely by DFT, which in a few left the potential's cell as it was.", "In our tests the cohesive energies of 22 transition metals missed by 0.4 eV per atom on average, and a compound carries its elements' errors in proportion.", "The states at the Fermi level are averaged over about 0.1 eV.", "The formation energy is relative to fcc Rh, fcc Ir and grey Sn.", "Our list of phases has no other structure of this formula, so none was compared.", "r²SCAN puts grey tin, the reference for Sn, about 0.1 eV per atom too far below white tin, the metal (against the real difference in Mehl et al., arXiv:2010.07168). So a metal's formation energy can be about 0.1 eV too high for each Sn atom, as our fit to measured intermetallics also finds, with a wide scatter. That changes its energy above the hull only where elemental Sn is a competing phase."], "values": {"formation_energy_eV_per_atom": -0.349, "energy_above_hull_meV_per_atom": 3, "cohesive_energy_eV_per_atom": 4.62, "band_gap_eV": 0.0, "states_at_fermi_level_per_eV_per_atom": 0.33, "unenhanced_sommerfeld_coefficient_mJ_per_K2_per_mol_of_atoms": 0.77, "density_g_per_cm3": 9.96, "volume_Å3_per_atom": 21.4, "magnetic_order": "none", "formation_energy_with_spin_orbit_eV_per_atom": -0.339, "band_gap_with_spin_orbit_eV": 0.0, "states_at_fermi_level_with_spin_orbit_per_eV_per_atom": 0.32, "dimensions_of_bonding": 3, "is_polar": false, "nearest_neighbours_Å": {"Rh–Sn": 2.75, "Ir–Sn": 2.76}, "neighbours": {"Rh": "8 Sn at 2.75 Å [cube]", "Ir": "8 Sn at 2.76 Å [cube]", "Sn": "2 Rh at 2.75 Å, 2 Ir at 2.76 Å and 6 Sn (1 at 3.17, 4 at 3.18 and 1 at 3.19 Å)"}, "lowest_mixture_of_other_formulas": [{"formula": "IrSn2", "space_group": "Fm-3m", "share_of_atoms": 0.5, "formation_energy_eV_per_atom": -0.298, "structure_is_from": "the Materials Project"}, {"formula": "RhSn2", "space_group": "Fm-3m", "share_of_atoms": 0.5, "formation_energy_eV_per_atom": -0.407, "structure_is_by_analogy": true}], "energy_above_that_mixture_meV_per_atom": 3}, "structure": {"cell": {"a": 4.493, "c": 6.36}, "sites": [["Rh", "1a", 0, 0, 0], ["Ir", "1d", 0.5, 0.5, 0.5], ["Sn", "4i", 0, 0.5, 0.2489]], "relaxed_in": "r²SCAN", "before_relaxation": {"source": "a guess, made by putting other elements into another crystal's structure, and relaxing or resizing it with learned potentials", "space_group": "P4/mmm", "cell": {"a": 4.49, "c": 6.354}, "sites": [["Rh", "1a", 0, 0, 0], ["Ir", "1d", 0.5, 0.5, 0.5], ["Sn", "4i", 0, 0.5, 0.2489]]}}, "notes_on_the_results": {"notes": ["The relaxed crystal is itself among the listed phases, one built by analogy with a form of IrPtSn₄.", "No lower state came from starting with parallel or opposed spins."]}, "run_times": {"relaxation_and_ground_state": ["The learned potential PET-MAD, first guess at the structure, which DFT may not use (6 atoms): 12 s on 4 vCPUs (AMD EPYC).", "Our DFT code, r²SCAN single point, 10 runs: from 8 s (6 atoms, 256 k-points, light settings) to 57 s (12 atoms, 128 k-points, spin-polarised, light settings) on 4 vCPUs (Intel Xeon), summing to 3.6 min.", "Our DFT code, r²SCAN relaxation (6 atoms, 294 k-points, 4 steps): 15 s on 4 vCPUs (Intel Xeon).", "Our DFT code, r²SCAN relaxation (6 atoms, 720 k-points, 4 steps): 19 s on 16 vCPUs (Intel Xeon).", "Our DFT code, r²SCAN single point with band energies (6 atoms, 360 k-points, bands at 186 k-points): 27 s on 4 vCPUs (Intel Xeon).", "Our DFT code, r²SCAN single point with density of states (6 atoms, 245 k-points, 1,960-point k-mesh for the density of states): 15 s on 4 vCPUs (Intel Xeon).", "Our DFT code, r²SCAN+SOC single point with density of states (6 atoms, 245 k-points, 1,960-point k-mesh for the density of states): 26 s on 16 vCPUs (Intel Xeon).", "Together these used 31 vCPU-minutes."]}}